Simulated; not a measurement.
{"formula": "BaIn2Sn6", "space_group": "Immm", "property": "electric field gradients and quadrupole couplings", "method": {"name": "r²SCAN", "program": "dft", "known_error": "In our tests on 74 crystals, 83 quadrupole couplings of various elements lay typically 10% from the measured ones, and within 25% four times in five, though small ones can be far off."}, "notes": ["The gradients are for atoms at rest. Vzz is the tensor's principal value of largest size. A coupling is the size of eQVzz/h, for the isotope's tabulated quadrupole moment Q (Stone, IAEA, INDC(NDS)-0833, 2021). A site's number counts its element's sites in the structure's order.", "Spin–orbit coupling is left out, which can move the gradients at and beside In and Sn. In our tests it moved some heavy elements' by next to nothing, and Bi's in Bi₂Se₃ by over half.", "The remaining notes are on the crystal's structure and ground state.", "r²SCAN puts grey tin, the reference for Sn, about 0.1 eV per atom too far below white tin, the metal (against the real difference in Mehl et al., arXiv:2010.07168). So a metal's formation energy can be about 0.1 eV too high for each Sn atom, as our fit to measured intermetallics also finds, with a wide scatter. That changes its energy above the hull only where elemental Sn is a competing phase."], "caution": "Some of these results are doubtful; see the notes after them.", "values": {"sites": {"Ba": {"Vzz_1e21_V_per_m2": 9.46, "asymmetry": 0.37, "isotope": "137Ba", "quadrupole_coupling_size_MHz": 54.0, "highest_NQR_line_MHz": 27.6}, "In": {"Vzz_1e21_V_per_m2": 3.03, "asymmetry": 0.61, "Vzz_axis": "along a", "isotope": "115In", "quadrupole_coupling_size_MHz": 56.6, "highest_NQR_line_MHz": 9.14}, "Sn1": {"Vzz_1e21_V_per_m2": 9.63, "asymmetry": 0.46}, "Sn2": {"Vzz_1e21_V_per_m2": 5.5, "asymmetry": 0.22}}}, "structure": {"cell": {"a": 4.8, "b": 7.871, "c": 15.32}, "sites": [["Ba", "2a", 0, 0, 0], ["In", "4j", 0.5, 0, 0.391], ["Sn", "4h", 0, 0.1826, 0.5], ["Sn", "8l", 0, 0.3077, 0.3007]], "relaxed_in": "r²SCAN", "starting_structure": "a calculated one from the Alexandria database"}, "ground_state": {"method": "r²SCAN", "program": "dft", "energy_above_hull_meV_per_atom": 158, "magnetic_order": "none"}, "notes_on_the_results": {"notes": ["By Löwdin's projections, In's p orbital along the axis of Vzz holds 0.48 electrons, and the two across it 0.55 each on average. These counts move charge from anions to cations, so they compare only between sites with like neighbours, and to about 0.03 electron. In our tests an imbalance of under 0.2 electron followed the gradient poorly.", "At Ba, Sn1 and Sn2, a coarser mesh of k-points may change the gradient by up to a quarter, or by 0.04 × 10²¹ V/m² where it is small."]}, "run_times": {"this_property": ["r²SCAN single point with electric field gradients, 2 runs (9 atoms): 19 s (648 k-points) and 26 s (1,536 k-points) on 16 vCPUs.", "r²SCAN single point (9 atoms, 320 k-points): 77 s on 4 vCPUs (Intel Xeon).", "Together these used 17 vCPU-minutes."]}}